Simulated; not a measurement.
{"formula": "SrWO4", "space_group": "I4_1/a", "property": "point defect", "of": {"defect": "interstitial H"}, "method": {"name": "HSE06 supercell at one k-point, with the atoms held where r²SCAN left them after a search in PBEsol, and corrected for its size", "program": "VASP 6.6.1, with our DFT code for the band gap and the permittivities, and pydefect 0.10.1 for the correction", "known_error": "Hydrogen's levels were 0.09 eV from measured ones on average in eight semiconductors, though in wide gaps it came out deep where a shallow state is also seen."}, "notes": ["Charges from +1 to −1 were calculated, in a supercell of 60 atoms whose images lie 10.5 Å apart. There, at one k-point, VASP relaxed ten defect structures with PBEsol, and then, with r²SCAN, the best at each charge that the defect held. A relaxation stops, often at its first step in the second functional, once it is predicted to gain under 4 meV more in the first or 8 meV in the second, and that gain is counted. One that runs out of steps may have up to 50 meV left. The size correction (after Kumagai and Oba) uses a static permittivity of 7.6 to 9.2 by axis.", "Only a few of its possible places were calculated, so a lower one may have been missed. Only the nearest neighbours are listed, so longer bonds may be left out.", "The remaining notes are on the crystal's structure and ground state.", "In a wide-gap oxide of Ti, V, Nb, Ta, Mo or W, the gap in r²SCAN is typically 0 to 15% below the measured edge of absorption, by our tests."], "caution": "Some of these results are doubtful; see the notes after them.", "structure": {"origin_choice": 2, "cell": {"a": 5.431, "c": 11.936}, "sites": [["Sr", "4a", 0, 0.25, 0.125], ["W", "4b", 0, 0.25, 0.625], ["O", "16f", 0.1411, 0.015, 0.7076]], "relaxed_in": "r²SCAN", "starting_structure": "a calculated one from the Materials Project"}, "values": {"host_band_gap_eV": 6.05, "stable_charges": [1, 0, -1], "transition_levels": [{"charges": "+1/0", "above_valence_band_eV": 4.23, "below_conduction_band_eV": 1.82}, {"charges": "0/-1", "above_valence_band_eV": 4.38, "below_conduction_band_eV": 1.67}]}, "ground_state": {"method": "r²SCAN", "program": "our DFT code", "energy_above_hull_meV_per_atom": 0, "magnetic_order": "none"}, "notes_on_the_results": {"notes": ["VASP then ran HSE06 on three of the defect's structures and on the perfect cell, with the atoms held. Those are the states that were stable in r²SCAN or might become so, and the hybrid hasn't tested any other charge. The valence-band top is the perfect cell's highest level, moved by r²SCAN's step from its k-point to the true top, and the gap of 6.0 eV is HSE06's by our DFT code. These values leave out spin–orbit coupling, which narrows the ground state's gap by 0.05 eV.", "As the Fermi level rises through the gap, the defect's charge goes from +1 to 0, then −1. (+1/0) lies 4.23 eV above the valence-band top and 1.82 eV below the conduction-band bottom. (0/−1) lies 4.38 eV above the valence-band top and 1.67 eV below the conduction-band bottom.", "Counting from the valence-band top, the study from r²SCAN's energies, in the same gap, has (+1/−1) at 4.20 eV.", "At a charge of +1, it has 1 O at 1.03 Å. At a charge of 0, with one unpaired electron and 86% of the atoms' spin on one W, it has 1 O at 0.99 Å. At a charge of −1, it has 1 W at 1.74 Å.", "The charge 0 is stable by only 0.07 eV, which is within this method's error, so it may not be stable at all. In such a compound of W, HSE06's gap may be too wide as well as too narrow, and the levels' depths err with it."]}, "run_times": {"this_property": ["Our DFT code, r²SCAN single point (12 atoms, 75 k-points): 4 s on 4 vCPUs (AMD EPYC).", "Our DFT code, HSE06 single point with band energies (12 atoms, 32 k-points, bands at 1 k-point): 25 s on 16 vCPUs (AMD EPYC).", "Our DFT code, r²SCAN single point with band energies (12 atoms, 128 k-points, bands at 4 k-points): 10 s on 4 vCPUs (Intel Xeon).", "Our DFT code, r²SCAN DFPT Γ-point phonons, permittivity and Born charges with their ground state (12 atoms, 75 k-points): 3.2 min on 16 vCPUs (AMD EPYC).", "pydefect, finite-size charge corrections, 12 runs: 2 to 4 s each on 4 vCPUs (AMD EPYC), summing to 29 s.", "Its runs, timed or not, include those on the perfect crystal, and the semilocal search for the defect's structures."]}}